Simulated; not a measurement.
{"formula": "MnAlP", "space_group": "Pnma", "property": "electric field gradients and quadrupole couplings", "method": {"name": "r²SCAN", "program": "dft", "known_error": "In our tests on 74 crystals, none a known magnet or with a U, 83 quadrupole couplings lay typically 10% from the measured ones, but small ones can be far off, and in four salts with nearly degenerate d orbitals Fe's Mössbauer splittings were mostly 1.6 to 3 times too large."}, "notes": ["The gradients are for atoms at rest. Vzz is the tensor's principal value of largest size. A coupling is the size of eQVzz/h, for the isotope's tabulated quadrupole moment Q (Stone, IAEA, INDC(NDS)-0833, 2021).", "The gradients are those of the magnetic state, whose order, uneven filling of the orbitals or slight distortion can give a site a gradient or an asymmetry that the structure's symmetry forbids. Where it makes a site's atoms differ, the largest is given. An NQR line leaves out the hyperfine field of that order, which would split it.", "The remaining notes are on the crystal's structure and ground state.", "r²SCAN can give a metal moments that are too large, or that the real one lacks, and can choose the wrong order."], "caution": "Some of these results are doubtful; see the notes after them.", "structure": {"cell": {"a": 6.265, "b": 3.34, "c": 7.53}, "sites": [["Mn", "4c", 0.1681, 0.25, 0.0751], ["Al", "4c", -0.0055, 0.25, 0.6543], ["P", "4c", 0.3128, 0.25, 0.3584]], "relaxed_in": "r²SCAN", "starting_structure": "a calculated one from the Alexandria database"}, "values": {"sites": {"Mn": {"Vzz_1e21_V_per_m2": -3.33, "asymmetry": 0.87, "isotope": "55Mn", "quadrupole_coupling_size_MHz": 26.5, "highest_NQR_line_MHz": 7.17}, "Al": {"Vzz_1e21_V_per_m2": -0.9, "asymmetry": 0.88, "Vzz_axis": "at 61° to its shortest bond (to P)", "isotope": "27Al", "quadrupole_coupling_size_MHz": 3.2, "highest_NQR_line_MHz": 0.862}, "P": {"Vzz_1e21_V_per_m2": -4.12, "asymmetry": 0.92}}}, "ground_state": {"method": "r²SCAN", "program": "dft", "energy_above_hull_meV_per_atom": 217, "magnetic_order": "antiferromagnetic"}, "notes_on_the_results": {"notes": ["By Löwdin's projections, Al's p orbital along the axis of Vzz holds 0.73 electrons, and the two across it 0.70 each on average. These counts move charge from anions to cations, so they compare only between sites with like neighbours, and to about 0.03 electron. In our tests an imbalance of under 0.2 electron followed the gradient poorly.", "At Mn and P, a coarser mesh of k-points may change the gradient by up to a quarter, or by 0.04 × 10²¹ V/m² where it is small.", "Where the asymmetry is near 1, Vzz's sign and axis say little.", "The remaining notes are on the crystal's structure and ground state.", "The crystal's relaxation moved far from the starting structure."]}, "run_times": {"this_property": ["r²SCAN single point with electric field gradients, 2 runs (12 atoms, spin-polarised): 40 s (540 k-points) and 72 s (1,176 k-points) on 16 vCPUs (AMD EPYC).", "r²SCAN single point (12 atoms, 616 k-points, spin-polarised): 56 s on 16 vCPUs (AMD EPYC).", "Together these used 45 vCPU-minutes."]}}